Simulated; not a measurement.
{"formula": "K2Ca3I8", "space_group": "C2/m", "property": "orbital make-up of the electronic states", "method": {"name": "r²SCAN+rVV10, with Löwdin's projections of the states", "program": "our DFT code", "known_error": "In our tests on 61 crystals, our DFT code and VASP agreed within 0.05 eV on a centre and 1 point on a share nine times in ten, but another choice of orbitals often changes a share by 10 to 60% of itself, and typically moves a centre by 0.1 eV, or by 0.3 for an early metal's d and 0.7 for a metal's p."}, "notes": ["Our DFT code projects the states on free atoms' orbitals, made orthogonal by Löwdin's method, and our own script averages over energy, so counts and shares are approximate.", "A shell's centre is the mean energy of the middle 80% of its filled states, over all its element's atoms, and its marks are the means around their 10% and 90% points. Its count includes its share of the bonds, so a formally empty shell has one too.", "Energies are from the valence-band top, and states are counted down to −17 eV. A shell may have gaps between its marks, so its centre is a mean and needn't be a level. Weight in a distant band can pull a mark far out, and the centre too.", "The shares of the highest filled and the lowest empty state are means over any states that are degenerate with them. Those within 0.3 eV can differ, since a flatter band nearby can outweigh that state.", "The rest of the states lies in shells that aren't named, such as most elements' outer s, or in no orbital, as between the atoms. Most metals' empty p shells aren't projected on, so their neighbours' counts and shares take in part of that weight.", "The empty d shell of Ca is projected on for the shares, and not for the counts.", "The d shell of Ca is wide enough to take in part of the neighbours' states, so its weight in the filled states can be too high.", "These states are calculated without spin–orbit coupling, which would split I 5p.", "The remaining notes are on the crystal's structure and ground state.", "The gap of a halide in r²SCAN+rVV10 is typically 25 to 35% too narrow, by our tests.", "With spin–orbit coupling a gap in r²SCAN+rVV10 is usually too narrow, so it needn't be nearer the real one than the gap without."], "structure": {"cell": {"a": 17.023, "b": 9.048, "c": 7.846, "beta": 107.82}, "sites": [["K", "4i", 0.2589, 0, 0.836], ["Ca", "2a", 0, 0, 0], ["Ca", "4h", 0, 0.2593, 0.5], ["I", "4i", 0.1078, 0, 0.4054], ["I", "4i", 0.3834, 0, 0.561], ["I", "8j", 0.1081, 0.2409, 0.9009]], "relaxed_in": "r²SCAN+rVV10", "starting_structure": "a calculated one from the Alexandria database"}, "values": {"filled_shells": {"K 3p": {"electrons_per_atom": 6.0, "centre_eV": -12.61, "lower_mark_eV": -12.7, "upper_mark_eV": -12.6}, "I 5p": {"electrons_per_atom": 5.7, "centre_eV": -1.04, "lower_mark_eV": -2.0, "upper_mark_eV": -0.2}}, "shares_within_0.3_eV_of_the_valence_band_top_percent": {"I 5p": 97, "Ca 3d": 2, "the rest": 1}, "shares_within_0.3_eV_of_the_conduction_band_bottom_percent": {"Ca 3d": 81, "I 5p": 4, "the rest": 15}, "shares_of_the_highest_filled_state_percent": {"I 5p": 98, "Ca 3d": 1, "the rest": 1}, "shares_of_the_lowest_empty_state_percent": {"Ca 3d": 82, "I 5p": 3, "the rest": 15}}, "ground_state": {"method": "r²SCAN+rVV10", "program": "our DFT code", "energy_above_hull_meV_per_atom": 30, "magnetic_order": "none"}, "notes_on_the_results": {"notes": ["The highest energy at which K 3p holds most of the states is −12.57 eV, and the next band begins 0.95 eV above that."]}, "run_times": {"this_property": ["Our DFT code, r²SCAN+rVV10 single point with density of states, 2 runs (13 atoms, 4×4×4 k-mesh, 392-point k-mesh for the density of states): 67 to 82 s each on 16 vCPUs (Intel Xeon).", "Of these, the runs added for the analysis of the shells (methods run: r²SCAN+rVV10) used 18 vCPU-minutes.", "Of these, the runs added for the analysis of the band edges (methods run: r²SCAN+rVV10) used 22 vCPU-minutes.", "A calculation may also rest on runs that weren't added for it."]}}